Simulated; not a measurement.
{"formula": "BaSi2O5", "space_group": "Pnma", "property": "core-level binding energy in X-ray photoemission", "of": {"line": "O 1s"}, "method": {"name": "HSE06 without the valence electrons' spin–orbit coupling, with a core electron taken out of one atom in a supercell of 64 atoms, and the valence electrons relaxed (ΔSCF)", "program": "dft", "known_error": "In our tests without moments, this calculation in HSE06 missed 25 measured lines of B to Ti by 0.45 eV on average, mostly on the low side."}, "notes": ["The hole leaves the supercell charged. The DFT code adds 0.73 eV for its periodic images, with the electrons' permittivity of 2.6 to 2.7 that it gives in r²SCAN.", "Counted from the valence band's top, an energy tells as much of that top as of the atom's charge, and a spectrum that is counted from the Fermi level would lie higher.", "The sites of O are numbered as the structure lists them, and a value without a site is the mean over its atoms.", "The energies are the calculation's own, with no measured line to set their scale. In the supercell, the DFT code's search for a lower state of the electrons was off. Satellites, vibrations and surfaces are left out.", "The remaining notes are on the crystal's structure and ground state.", "The gap in r²SCAN is typically 20 to 30% too narrow, by our tests."], "structure": {"cell": {"a": 13.557, "b": 7.7, "c": 4.633}, "sites": [["Ba", "4c", 0.0437, 0.25, 0.2152], ["Si", "8d", 0.1834, 0.5481, 0.6378], ["O", "4c", 0.3384, 0.25, 0.0448], ["O", "8d", 0.0865, 0.0375, 0.7619], ["O", "8d", 0.219, 0.0541, 0.3459]], "relaxed_in": "r²SCAN", "starting_structure": "a measured one from the Crystallography Open Database"}, "values": {"binding_energy_from_the_valence_band_top_eV": 527.67, "binding_energy_from_the_valence_band_top_by_site_eV": {"O1": 528.44, "O2": 526.49, "O3": 528.46}, "counted_from": "the valence band's top"}, "ground_state": {"method": "r²SCAN", "program": "dft", "energy_above_hull_meV_per_atom": 0, "magnetic_order": "none"}, "notes_on_the_results": {"notes": ["The same calculation in plain r²SCAN gives a mean of 529.16 eV. Part of that difference is the core's own, and alike in all of the element's crystals."]}, "run_times": {"this_property": ["HSE06 single point (32 atoms, 8 k-points): 40 s on 16 vCPUs (AMD EPYC).", "r²SCAN DFPT permittivity and Born charges with their ground state (32 atoms, 24 k-points): 30 s on one H100 GPU.", "pydefect, image-charge correction: 2 s on 4 vCPUs (AMD EPYC).", "HSE06 ΔSCF core-level binding energy from a ground state and a spin-polarised core-hole run (64 atoms, 4 k-points): 11 min on 16 vCPUs (AMD EPYC).", "HSE06 ΔSCF core-level binding energy from a ground state and a spin-polarised core-hole run, 2 runs (64 atoms, 4 k-points): 5.6 to 6.1 min each on 32 vCPUs (AMD EPYC).", "r²SCAN single point (32 atoms, 8 k-points): 5 s on 4 vCPUs (AMD EPYC).", "r²SCAN ΔSCF core-level binding energy from a ground state and a spin-polarised core-hole run, 3 runs (64 atoms, 4 k-points): 23 to 59 s each on 16 vCPUs, summing to 2.1 min.", "Together these used 9.9 vCPU-hours and 30 s of an H100."]}}